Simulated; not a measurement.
{"material": "amorphous B₀.₉Ti₀.₁O₁.₅₅ on InGaAs₂", "family": "amorphous insulators on silicon, germanium and other cubic channels", "design": {"channel": "InGaAs2", "host": "B", "guest": "Ti", "share": 0.1, "nitrogen": 0}, "what": "one cell of amorphous B₀.₉Ti₀.₁O₁.₅₅", "formula": "Ti5B46O79", "method": "Quenched from the melt with the learned potential PET-MAD, which also gave the vibrations, and relaxed with its cell in r²SCAN (our DFT code). The gap with vibrations is from one snapshot, so its difference from the gap at rest is noisy. A gap is at Γ. It passes over one filled level for every 20 anions, and up to as many empty ones that are spread over fewer than ten atoms. The optical permittivity is from r²SCAN in VASP.", "check_against_measurements": {"summary": "This method failed its check, against internal photoemission from one group on 12 channels and photoemission from seven groups on silicon. Between channels, a change in the insulator's conduction edge over the channel's valence edge was 0.68 eV off (root mean square), where 0.5 was allowed and predicting no change gives 0.70. A change of insulator was 0.69 eV off for electrons, against 0.64, and 0.87 for holes, against 0.92. Without silica, both were about twice as far off as predicting no change. Against internal photoemission, the conduction edges of insulators other than silica lay 0.5 eV too low on silicon, on average, and 0.5 eV too high on germanium. Barriers for holes were 0.7 eV too high on average, and Al₂O₃'s and HfO₂'s on silicon 0.9 to 2.3 eV too high. Nine of the alloy channels weren't compared, SiGe among them. The channel's gap, which the barrier for electrons subtracts, is unchecked, as are the density, the permittivity and the bonds.", "properties": {}}, "caveats": ["By our own rule, a cell is partly crystallised if its cations' strongest Bragg peak is over half a perfect crystal's. Glassy ones have 0.15 to 0.4 of it, and some lie between.", "The hybrid's gaps of these glasses can miss those of real films by about 2 eV either way. Silica's is 9.9 eV against a measured 8.9 (Afanas'ev and Stesmans, 2000)."], "quench_ps": 13.8, "partly_crystallised": false, "density_g_cm3": 1.825, "optical_permittivity_zz": 2.229, "gap_ev": {"r2scan": 4.498, "hse06": 5.886, "dielectric_dependent_pbe0": 8.854, "dielectric_dependent_pbe0_with_vibrations": 8.349}, "cations": {"B": {"anions_around": 3.0, "median_bond_angstrom": 1.367}, "Ti": {"anions_around": 4.6, "median_bond_angstrom": 1.818}}, "largest_force_left_ev_angstrom": 0.052, "structure_from_learned_potential": {"lattice_angstrom": [[12.198, 0.0, 0.0], [0.0, 12.198, 0.0], [0.0, 0.0, 12.198]], "sites_fractional": [["B", 0.0968, 0.4602, 0.0717], ["Ti", 0.5133, 0.0024, 0.97], ["B", 0.3931, 0.4441, 0.2512], ["O", 0.3327, 0.3509, 0.2669], ["O", 0.2645, 0.2835, 0.6724], ["B", 0.5905, 0.8952, 0.5898], ["B", 0.8687, 0.9566, 0.5236], ["O", 0.9101, 0.3181, 0.4813], ["B", 0.2041, 0.7697, 0.3426], ["O", 0.2113, 0.1527, 0.1938], ["O", 0.0195, 0.5516, 0.5426], ["B", 0.4229, 0.0326, 0.3808], ["O", 0.6357, 0.153, 0.3003], ["O", 0.4082, 0.4847, 0.1473], ["B", 0.5813, 0.3921, 0.7526], ["O", 0.9081, 0.5885, 0.9303], ["B", 0.645, 0.7741, 0.4281], ["O", 0.5818, 0.5018, 0.7425], ["O", 0.6187, 0.0022, 0.6097], ["O", 0.0964, 0.3546, 0.286], ["O", 0.8399, 0.4281, 0.0205], ["O", 0.6085, 0.8971, 0.9204], ["Ti", 0.401, 0.2644, 0.8905], ["B", 0.328, 0.7143, 0.8363], ["B", 0.0145, 0.7865, 0.3071], ["O", 0.1934, 0.9968, 0.8541], ["O", 0.8685, 0.8853, 0.6098], ["B", 0.5515, 0.1952, 0.3609], ["O", 0.3898, 0.9237, 0.9614], ["Ti", 0.2087, 0.2995, 0.2052], ["O", 0.725, 0.3547, 0.4411], ["O", 0.8757, 0.6717, 0.4908], ["B", 0.616, 0.3785, 0.4372], ["O", 0.7689, 0.9245, 0.0285], ["O", 0.0335, 0.5245, 0.354], ["O", 0.5616, 0.8446, 0.2091], ["B", 0.4639, 0.7687, 0.6934], ["O", 0.1713, 0.3754, 0.0816], ["O", 0.2249, 0.1173, 0.0082], ["O", 0.281, 0.8312, 0.3943], ["O", 0.8318, 0.4899, 0.5302], ["O", 0.4371, 0.5001, 0.3356], ["B", 0.0662, 0.7437, 0.7859], ["B", 0.7044, 0.0651, 0.5772], ["O", 0.4991, 0.8612, 0.6427], ["O", 0.6869, 0.1622, 0.7981], ["B", 0.387, 0.4433, 0.0461], ["B", 0.8224, 0.3881, 0.4857], ["B", 0.3428, 0.8307, 0.0034], ["O", 0.0368, 0.9483, 0.6738], ["B", 0.5672, 0.6112, 0.749], ["B", 0.6871, 0.6604, 0.9119], ["B", 0.3299, 0.7507, 0.1975], ["O", 0.5306, 0.0131, 0.1176], ["O", 0.6535, 0.8322, 0.5226], ["O", 0.8705, 0.2197, 0.3167], ["O", 0.3977, 0.3335, 0.0223], ["O", 0.7409, 0.303, 0.1306], ["O", 0.9889, 0.1439, 0.4487], ["O", 0.7287, 0.7486, 0.9662], ["B", 0.2922, 0.9048, 0.4799], ["O", 0.9497, 0.9532, 0.444], ["O", 0.379, 0.4885, 0.5239], ["B", 0.0673, 0.963, 0.2167], ["B", 0.7556, 0.0328, 0.0486], ["O", 0.2198, 0.0923, 0.6657], ["O", 0.2316, 0.7224, 0.2444], ["O", 0.7195, 0.5568, 0.9418], ["B", 0.2245, 0.0884, 0.9002], ["B", 0.9597, 0.8673, 0.6737], ["O", 0.4695, 0.1386, 0.9151], ["B", 0.2475, 0.1812, 0.7177], ["B", 0.8243, 0.5243, 0.9655], ["O", 0.4665, 0.1342, 0.3977], ["O", 0.0726, 0.6542, 0.8542], ["O", 0.7057, 0.1733, 0.607], ["O", 0.3112, 0.6067, 0.804], ["O", 0.4233, 0.7106, 0.2429], ["B", 0.9095, 0.5703, 0.5214], ["O", 0.6909, 0.0966, 0.9771], ["B", 0.9231, 0.2275, 0.4161], ["O", 0.2922, 0.4108, 0.8186], ["B", 0.513, 0.9458, 0.205], ["B", 0.5117, 0.7679, 0.2776], ["O", 0.3823, 0.7843, 0.7675], ["B", 0.7082, 0.1832, 0.9055], ["Ti", 0.7596, 0.1906, 0.2266], ["O", 0.0975, 0.7592, 0.3782], ["O", 0.0831, 0.5054, 0.9713], ["B", 0.2618, 0.3889, 0.7098], ["O", 0.2659, 0.1798, 0.8349], ["O", 0.3607, 0.5181, 0.967], ["B", 0.0847, 0.5334, 0.4544], ["B", 0.268, 0.4949, 0.5391], ["O", 0.444, 0.9723, 0.2894], ["B", 0.1842, 0.0857, 0.1081], ["O", 0.2445, 0.8891, 0.5773], ["B", 0.7003, 0.8568, 0.9689], ["O", 0.2299, 0.4693, 0.6414], ["O", 0.7867, 0.0312, 0.5093], ["O", 0.1194, 0.9964, 0.1221], ["O", 0.6605, 0.3329, 0.6998], ["B", 0.4572, 0.4857, 0.4443], ["O", 0.1596, 0.7989, 0.7664], ["O", 0.5656, 0.4704, 0.4764], ["B", 0.0589, 0.4592, 0.2675], ["O", 0.7357, 0.7418, 0.3734], ["O", 0.803, 0.0786, 0.1377], ["O", 0.3086, 0.7439, 0.9425], ["O", 0.9126, 0.7437, 0.3123], ["O", 0.7469, 0.2836, 0.9351], ["B", 0.9956, 0.044, 0.3962], ["O", 0.3326, 0.8255, 0.1145], ["O", 0.1973, 0.5257, 0.4582], ["O", 0.5451, 0.7517, 0.3825], ["B", 0.7739, 0.3383, 0.0306], ["O", 0.0354, 0.8575, 0.2221], ["O", 0.0505, 0.0378, 0.2994], ["B", 0.0195, 0.5837, 0.9203], ["O", 0.5079, 0.6665, 0.6722], ["Ti", 0.181, 0.9408, 0.7052], ["O", 0.0447, 0.5002, 0.1634], ["O", 0.5474, 0.3033, 0.3898], ["B", 0.8426, 0.7182, 0.3948], ["O", 0.5013, 0.3378, 0.8101], ["O", 0.6115, 0.6746, 0.831], ["B", 0.6827, 0.2233, 0.7037], ["B", 0.318, 0.5142, 0.864], ["O", 0.3569, 0.9957, 0.4623], ["O", 0.9678, 0.7744, 0.7368]]}, "structure_after_r2scan": {"lattice_angstrom": [[12.579, -0.093, 0.104], [-0.093, 12.193, 0.053], [0.104, 0.053, 11.867]], "sites_fractional": [["B", 0.0982, 0.4534, 0.063], ["Ti", 0.5188, 0.9915, 0.9698], ["B", 0.4049, 0.4499, 0.245], ["O", 0.3329, 0.3679, 0.2695], ["O", 0.2654, 0.274, 0.6575], ["B", 0.6021, 0.8754, 0.5814], ["B", 0.8766, 0.961, 0.5218], ["O", 0.9034, 0.3377, 0.4848], ["B", 0.1737, 0.7984, 0.3171], ["O", 0.2257, 0.1621, 0.1896], ["O", 0.0253, 0.5468, 0.545], ["B", 0.4177, 0.0425, 0.3943], ["O", 0.6289, 0.169, 0.3193], ["O", 0.4199, 0.4868, 0.1362], ["B", 0.584, 0.3826, 0.7545], ["O", 0.9126, 0.5815, 0.9278], ["B", 0.6508, 0.7377, 0.431], ["O", 0.5988, 0.4917, 0.7615], ["O", 0.6289, 0.9811, 0.6104], ["O", 0.1021, 0.3582, 0.2865], ["O", 0.8402, 0.4201, 0.0178], ["O", 0.6178, 0.8937, 0.9191], ["Ti", 0.4056, 0.2516, 0.8913], ["B", 0.3235, 0.7042, 0.8264], ["B", 0.9841, 0.8212, 0.298], ["O", 0.2041, 0.9858, 0.8522], ["O", 0.876, 0.8825, 0.6044], ["B", 0.5534, 0.1984, 0.3972], ["O", 0.3998, 0.9099, 0.9524], ["Ti", 0.2159, 0.3082, 0.2068], ["O", 0.7218, 0.3715, 0.4587], ["O", 0.908, 0.6784, 0.4809], ["B", 0.6149, 0.388, 0.4629], ["O", 0.7646, 0.9263, 0.0403], ["O", 0.0389, 0.5288, 0.3497], ["O", 0.5413, 0.8592, 0.2664], ["B", 0.4683, 0.7493, 0.6891], ["O", 0.1776, 0.3776, 0.0778], ["O", 0.2489, 0.1111, 0.0028], ["O", 0.2326, 0.8816, 0.3628], ["O", 0.8346, 0.5082, 0.5389], ["O", 0.4635, 0.4975, 0.3255], ["B", 0.0671, 0.7304, 0.7731], ["B", 0.7067, 0.0521, 0.5748], ["O", 0.5109, 0.8352, 0.6295], ["O", 0.6811, 0.1539, 0.798], ["B", 0.394, 0.4398, 0.0364], ["B", 0.8187, 0.4064, 0.4949], ["B", 0.3544, 0.8161, 0.9973], ["O", 0.0324, 0.946, 0.686], ["B", 0.5776, 0.6002, 0.762], ["B", 0.697, 0.6602, 0.9193], ["B", 0.3269, 0.7575, 0.2091], ["O", 0.5334, 0.9909, 0.1195], ["O", 0.6644, 0.821, 0.5065], ["O", 0.8612, 0.2348, 0.3211], ["O", 0.3954, 0.328, 0.0219], ["O", 0.7296, 0.3039, 0.1318], ["O", 0.981, 0.1663, 0.454], ["O", 0.7372, 0.7507, 0.971], ["B", 0.2661, 0.9185, 0.4659], ["O", 0.9613, 0.9733, 0.447], ["O", 0.3788, 0.5101, 0.5087], ["B", 0.0558, 0.9951, 0.2122], ["B", 0.7474, 0.0338, 0.0608], ["O", 0.2142, 0.0849, 0.6549], ["O", 0.22, 0.742, 0.2306], ["O", 0.7286, 0.5581, 0.953], ["B", 0.2416, 0.0771, 0.8933], ["B", 0.9623, 0.8611, 0.6705], ["O", 0.477, 0.1317, 0.9211], ["B", 0.2527, 0.1715, 0.7045], ["B", 0.829, 0.5202, 0.9678], ["O", 0.4775, 0.1263, 0.4367], ["O", 0.0718, 0.6354, 0.8352], ["O", 0.6979, 0.161, 0.601], ["O", 0.2997, 0.5978, 0.7946], ["O", 0.396, 0.7301, 0.2921], ["B", 0.9214, 0.5762, 0.524], ["O", 0.6869, 0.0944, 0.9839], ["B", 0.9151, 0.2467, 0.42], ["O", 0.2958, 0.4, 0.8076], ["B", 0.4992, 0.9535, 0.2231], ["B", 0.496, 0.767, 0.3153], ["O", 0.38, 0.7708, 0.7522], ["B", 0.7032, 0.1786, 0.9069], ["Ti", 0.749, 0.1994, 0.2384], ["O", 0.0703, 0.7759, 0.3475], ["O", 0.0783, 0.4875, 0.9569], ["B", 0.2659, 0.3786, 0.6968], ["O", 0.2844, 0.165, 0.8211], ["O", 0.3706, 0.5107, 0.9512], ["B", 0.0892, 0.5367, 0.452], ["B", 0.2713, 0.5026, 0.5269], ["O", 0.4286, 0.0135, 0.2831], ["B", 0.1969, 0.0942, 0.1046], ["O", 0.2231, 0.8821, 0.5637], ["B", 0.7052, 0.8573, 0.9734], ["O", 0.2358, 0.4594, 0.6271], ["O", 0.7917, 0.0271, 0.507], ["O", 0.1191, 0.0162, 0.1183], ["O", 0.6553, 0.3224, 0.6936], ["B", 0.4656, 0.4979, 0.4407], ["O", 0.1573, 0.7904, 0.761], ["O", 0.5651, 0.4835, 0.4876], ["B", 0.0626, 0.4605, 0.2638], ["O", 0.7374, 0.6849, 0.3926], ["O", 0.7873, 0.0821, 0.1532], ["O", 0.3078, 0.7355, 0.9359], ["O", 0.8817, 0.7867, 0.3193], ["O", 0.7428, 0.2797, 0.9321], ["B", 0.9955, 0.0698, 0.3977], ["O", 0.3647, 0.8022, 0.1112], ["O", 0.1986, 0.5377, 0.4509], ["O", 0.5518, 0.71, 0.3926], ["B", 0.7692, 0.3349, 0.0291], ["O", 0.0003, 0.8995, 0.2156], ["O", 0.0479, 0.0717, 0.296], ["B", 0.0188, 0.5687, 0.9079], ["O", 0.5112, 0.6457, 0.6864], ["Ti", 0.1744, 0.9347, 0.7013], ["O", 0.0456, 0.4953, 0.155], ["O", 0.5478, 0.3015, 0.4396], ["B", 0.8424, 0.7161, 0.3997], ["O", 0.4991, 0.3292, 0.8059], ["O", 0.623, 0.6708, 0.8374], ["B", 0.6763, 0.2128, 0.6991], ["B", 0.3191, 0.5044, 0.8515], ["O", 0.3479, 0.9944, 0.4678], ["O", 0.9727, 0.761, 0.7221]]}, "run_times": ["r²SCAN and HSE06 on the channel's crystal in our DFT code (8 atoms): 279 s on 16 vCPUs (AMD EPYC).", "melt, quench and vibrations of the glass with PET-MAD, 6 runs (130 atoms): 2,050 to 2,421 s each on 4 vCPUs (Intel Xeon).", "r²SCAN relaxation of the glass in our DFT code, 6 runs (130 atoms): 234 to 874 s each on 16 vCPUs (AMD EPYC).", "levels of the glass in our DFT code, once with HSE06 and twice with dielectric-dependent PBE0, 6 runs (130 atoms): 256 to 439 s each on 16 vCPUs (AMD EPYC).", "melt and quench of the insulator on the channel with PET-MAD, 10 runs (276 atoms): 1,134 to 2,236 s each on 16 vCPUs (AMD EPYC).", "r²SCAN relaxation of the stack in our DFT code, 10 runs (276 atoms): 348 to 703 s each on 16 vCPUs (AMD EPYC, Intel Xeon)."]}